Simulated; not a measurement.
{"formula": "NbS2Cl2", "space_group": "C2/m", "property": "surface energy and band edges", "of": {"face": "(0 0 1)", "termination": "S, with 2 Cl at 0.59 Å, S at 1.15 Å and 2 Nb at 2.03 Å beneath it as cut"}, "method": {"name": "r²SCAN+rVV10 on a slab, with HSE06 for the band edges that are marked so", "program": "dft", "known_error": "In our tests on ten faces, ionisation energies were on average 0.4 eV off in HSE06 and 0.8 in r²SCAN, and up to 1.1 and 1.7 too low (MgO), and seven faces' affinities 0.3 and 0.4 eV off on average, and up to 0.9 and 1.2; the surface energy is untested."}, "notes": ["Layers, chains or molecules can stay where the learned potential left them, with forces under the limit, so the outer atoms' moves are unsure.", "The cut breaks no bond between nearest neighbours.", "The slab is bare and stoichiometric. A learned potential (PET-OMat) chose its cut and starting positions, from which r²SCAN+rVV10 relaxed it, with its middle held. A reconstruction may have been missed.", "The remaining notes are on the crystal's structure and ground state.", "The gap in r²SCAN+rVV10 is typically 20 to 30% too narrow, by our tests."], "structure": {"cell": {"a": 6.258, "b": 11.107, "c": 6.666, "beta": 110.84}, "sites": [["Nb", "4g", 0, 0.129, 0], ["S", "4i", 0.1513, 0, 0.326], ["S", "4i", 0.3448, 0, 0.1413], ["Cl", "8j", 0.2235, 0.2075, 0.769]], "relaxed_in": "r²SCAN+rVV10", "starting_structure": "a measured one from the Crystallography Open Database", "slab": {"atoms": 40, "thickness_A": 24.9, "surface_cell": {"a": 6.26, "b": 6.37, "gamma": 60.6}}}, "values": {"surface_energy_J_per_m2": 0.13, "cleavage_energy_meV_per_A2": 16.4, "ionisation_energy_eV": 5.74, "electron_affinity_eV": 4.1, "ionisation_energy_hse06_eV": 6.13, "electron_affinity_hse06_eV": 3.73, "gap_at_face_eV": 1.64, "tensile_surface_stress_averaged_over_directions_N_per_m": 0.0, "outer_atoms_move_out_from_slab_middle_A": {"S": 0.02}}, "ground_state": {"method": "r²SCAN+rVV10", "program": "dft", "energy_above_hull_meV_per_atom": 0, "magnetic_order": "none"}, "run_times": {"this_property": ["The learned potential PET-OMat, first guess at the structure, which DFT may not use (10 atoms): 9 s on 4 vCPUs (AMD EPYC).", "The learned potential PET-OMat, screening and relaxations of candidate slabs, 3 runs (at most 128 atoms): from 36 s (1 face) to 3.6 min (14 faces) on 16 vCPUs (AMD EPYC), summing to 5.0 min.", "r²SCAN+rVV10 relaxation in a fixed cell, 6 runs (9 k-points, cell with vacuum): from 13 s (30 atoms, 5 steps) to 49 s (30 atoms, 11 steps) on 16 vCPUs (Intel Xeon), summing to 2.7 min.", "r²SCAN+rVV10 single point, 6 runs (16 k-points, cell with vacuum): from 8 s (30 atoms) to 38 s (40 atoms) on 16 vCPUs (Intel Xeon), summing to 2.2 min.", "r²SCAN+rVV10 single point, 6 runs: from 11 s (10 atoms, 4×4×4 k-mesh) to 25 s (30 atoms, 4 k-points, cell with vacuum) on 4 vCPUs (Intel Xeon), summing to 1.8 min.", "r²SCAN+rVV10 single point with band energies, 3 runs (40 atoms, 16 k-points, cell with vacuum): from 34 s (bands at 13 k-points) to 65 s (bands at 20 k-points) on 16 vCPUs (Intel Xeon), summing to 2.6 min.", "r²SCAN+rVV10 single point with band energies, 2 runs (10 atoms, bands at 1 k-point): 6 s (36 k-points) and 7 s (45 k-points) on 4 vCPUs (Intel Xeon).", "HSE06 single point with band energies (10 atoms, 45 k-points, bands at 1 k-point): 15 s on 16 vCPUs (AMD EPYC).", "HSE06 single point, 3 runs (30 atoms, 4 k-points, cell with vacuum): 18 to 27 s each on 16 vCPUs (Intel Xeon), summing to 67 s.", "Together these used 3.8 vCPU-hours.", "These runs were for 3 cuts of its faces together."]}}